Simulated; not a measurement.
{"formula": "Sc4Nb2In3C3", "space_group": "C2/c", "property": "plasma frequency and Fermi velocity", "method": {"name": "r²SCAN", "program": "The DFT code and BoltzTraP2 26.3.1", "known_error": "In our tests on 28 metals, its plasma frequencies missed the measured ones by 13% in the median and were mostly too high, most of all in the magnets Fe and FeSn, at 1.7 and 2.6 times the measured."}, "notes": ["BoltzTraP2 interpolated the bands from 1116 irreducible k-points. The sums over the Fermi surface are at 300 K, without spin–orbit coupling. The plasma frequency is Drude's, unscreened. All electrons are taken to have one mean free path λ, which isn't calculated. Correlations that make electrons heavier are left out."], "structure": {"cell": {"a": 9.882, "b": 5.711, "c": 15.179, "beta": 102.97}, "sites": [["Sc", "8f", 0.1123, 0.0735, 0.0846], ["Sc", "8f", 0.216, 0.0894, 0.4154], ["Nb", "8f", 0.0625, 0.4124, 0.9263], ["In", "4e", 0, 0.8926, 0.25], ["In", "8f", 0.1542, 0.4288, 0.2479], ["C", "4c", 0.25, 0.25, 0], ["C", "8f", 0.0782, 0.265, 0.5]], "relaxed_in": "r²SCAN", "starting_structure": "a calculated one from the Open Quantum Materials Database"}, "values": {"plasma_frequency_eV": 2.95, "rms_fermi_velocity_1e5_m_per_s": 3.39, "resistivity_times_mean_free_path_1e-16_ohm_m2": 21.3, "lowest_plasma_frequency_eV": 1.29, "highest_plasma_frequency_eV": 3.61, "resistivity_times_mean_free_path_along_best_axis_1e-16_ohm_m2": 14.5, "resistivity_times_mean_free_path_along_worst_axis_1e-16_ohm_m2": 89.5}, "ground_state": {"method": "r²SCAN", "program": "dft", "energy_above_hull_meV_per_atom": 10, "magnetic_order": "none"}, "notes_on_the_results": {"notes": ["The plasma frequency is 3.61 eV along a, 3.39 along b and 1.29 normal to the ab plane, with a root mean square of 2.95. On their own k-mesh, these sums have 0.51 states per eV and atom at the Fermi level.", "The resistivity times λ is 14.5 × 10⁻¹⁶ Ω m² along a, 16.4 along b and 89.5 normal to the ab plane, with a harmonic mean of 21.3."]}, "run_times": {"this_property": ["r²SCAN single point with band energies, 8 runs (24 atoms, 120 k-points): from 20 s (bands at 57 k-points) to 2.0 min (bands at 558 k-points) on 16 vCPUs (AMD EPYC), summing to 10 min.", "BoltzTraP2, band interpolation and Boltzmann transport, 4 runs (24 atoms): from 3 s (8 bands, 57 irreducible k-points) to 5 s (9 bands, 1,116 irreducible k-points) on 4 vCPUs (AMD EPYC), summing to 15 s.", "Together these used 2.8 vCPU-hours."]}}